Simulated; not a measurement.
{"formula": "ZrSnSb", "space_group": "Fddd", "property": "orbital make-up of the electronic states", "method": {"name": "r²SCAN, with Löwdin's projections of the states", "program": "our DFT code", "known_error": "In our tests on 61 crystals, our DFT code and VASP agreed within 0.05 eV on a centre and 1 point on a share nine times in ten, but another choice of orbitals often changes a share by 10 to 60% of itself, and typically moves a centre by 0.1 eV, or by 0.3 for an early metal's d and 0.7 for a metal's p."}, "notes": ["Our DFT code projects the states on free atoms' orbitals, made orthogonal by Löwdin's method, and our own script averages over energy, so counts and shares are approximate.", "A shell's centre is the mean energy of the middle 80% of its filled states, over all its element's atoms, and its marks are the means around their 10% and 90% points. Its count includes its share of the bonds, so a formally empty shell has one too.", "Energies are from the Fermi level, and states are counted down to −17 eV. A shell may have gaps between its marks, so its centre is a mean and needn't be a level. Weight in a distant band can pull a mark far out, and the centre too.", "Densities of states are of both spins, and are converged to about 5%, except beside narrow peaks and in dips. Those at the Fermi level are averaged over about 0.1 eV, so beside a steep edge they take in its tail.", "The rest of the states lies in shells that aren't named, such as most elements' outer s, or in no orbital, as between the atoms. Most metals' empty p shells aren't projected on, so their neighbours' counts and shares take in part of that weight.", "These states are calculated without spin–orbit coupling, which would split Sb 5p and Sn 5p."], "caution": "The crystal's structure or ground state is in some doubt; see the notes after the results.", "structure": {"origin_choice": 2, "cell": {"a": 5.65, "b": 10.434, "c": 20.175}, "sites": [["Zr", "16g", 0.125, 0.125, 0.2503], ["Sn", "16f", 0.125, 0.2947, 0.125], ["Sb", "16g", 0.125, 0.125, 0.5516]], "relaxed_in": "r²SCAN", "starting_structure": "a calculated one from the Alexandria database"}, "values": {"filled_shells": {"Zr 4d": {"electrons_per_atom": 3.2, "centre_eV": -1.73, "lower_mark_eV": -5.7, "upper_mark_eV": -0.3}, "Sn 5s": {"electrons_per_atom": 1.5, "centre_eV": -6.91, "lower_mark_eV": -8.5, "upper_mark_eV": -3.4}, "Sn 5p": {"electrons_per_atom": 2.5, "centre_eV": -2.28, "lower_mark_eV": -6.4, "upper_mark_eV": -0.5}, "Sb 5s": {"electrons_per_atom": 1.6, "centre_eV": -9.12, "lower_mark_eV": -10.7, "upper_mark_eV": -5.5}, "Sb 5p": {"electrons_per_atom": 3.4, "centre_eV": -2.56, "lower_mark_eV": -5.7, "upper_mark_eV": -0.7}}, "states_at_the_fermi_level_per_eV_per_atom": 0.48, "mean_states_per_eV_per_atom_in_ranges_from_the_fermi_level": {"−1.5 to 0 eV": 0.86, "−0.3 to 0 eV": 0.54, "0 to 0.3 eV": 0.4, "0 to 1.5 eV": 0.38}, "shares_at_the_fermi_level_percent": {"Zr 4d": 50, "Sn 5p": 27, "Sb 5p": 18, "Sb 5s": 1, "Sn 5s": 1, "the rest": 4}, "states_at_the_fermi_level_per_eV_per_atom_of_its_element": {"Zr 4d": 0.71, "Sn 5s": 0.014, "Sn 5p": 0.39, "Sb 5s": 0.014, "Sb 5p": 0.25}}, "ground_state": {"method": "r²SCAN", "program": "our DFT code", "energy_above_hull_meV_per_atom": 120, "magnetic_order": "none"}, "notes_on_the_results": {"notes": ["Within 1.5 eV of the Fermi level the density of states, per eV and atom and averaged over about 0.1 eV, is highest (1.07) at −0.90 eV. It stays above half of that from −1.98 to −0.12 eV, which reaches beyond those 1.5 eV. Within 1.5 eV of the Fermi level it is lowest (0.26) at +0.55 eV.", "The remaining notes are on the crystal's structure and ground state.", "Another structure of this formula, one built by analogy with a form of ZrGeSb, in space group P4/nmm, lies 118 meV per atom below the crystal."]}, "run_times": {"this_property": ["Our DFT code, r²SCAN single point with density of states (12 atoms, 8×8×8 k-mesh, 14×14×14 k-mesh for the density of states): 2.1 min on 16 vCPUs (Intel Xeon)."]}}